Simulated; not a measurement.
{"formula": "Cs2PbTeSe", "space_group": "P2_1/m", "property": "effective masses", "method": {"name": "r²SCAN+rVV10 without spin–orbit coupling or phonons, as the bare bands' conductivity masses, averaged over each edge's carriers at 300 K", "program": "The DFT code and BoltzTraP2 26.3.1", "known_error": "Without spin–orbit coupling, masses in compounds of Tl, Pb, Bi, Po or At can be far off, and in our tests on two lead chalcogenides were about four times the measured ones or more."}, "notes": ["A carrier's mass is the harmonic mean over directions.", "The distance to the next band is the least at one k-point, among the states within 0.1 eV of the edge.", "Spin–orbit coupling on its heavy atoms can change the masses markedly.", "Coordinates of k are in the reciprocal axes of the conventional cell.", "The remaining notes are on the crystal's structure and ground state.", "Without spin–orbit coupling, the gap in r²SCAN+rVV10 of a compound of Pb, Bi or Po can be far wider than the real one, as it is in PbTe and Bi₂Te₃.", "With spin–orbit coupling a gap in r²SCAN+rVV10 is usually too narrow, so it needn't be nearer the real one than the gap without."], "structure": {"cell": {"a": 9.911, "b": 4.694, "c": 10.522, "beta": 101.81}, "sites": [["Cs", "2e", 0.1381, 0.25, 0.3854], ["Cs", "2e", 0.2915, 0.25, 0.9066], ["Pb", "2e", 0.5168, 0.25, 0.3759], ["Te", "2e", 0.629, 0.25, 0.7942], ["Se", "2e", 0.779, 0.25, 0.3487]], "relaxed_in": "r²SCAN+rVV10", "starting_structure": "a calculated one from the Alexandria database"}, "values": {"electron_mass_mₑ": 0.46, "electron_masses_by_direction_mₑ": {"along b": 0.17, "at 15° from c": 2.7, "at 15° from the normal to the bc plane": 5.2}, "electron_density_of_states_mass_mₑ": 1.4, "effective_density_of_conduction_states_at_300_K_per_cm3": 4.3e+19, "conduction_bottom_at": "zone-boundary point k = (0, 0, 0.5)", "distance_to_the_next_conduction_band_eV": 0.91, "hole_mass_mₑ": 1.1, "hole_masses_by_direction_mₑ": {"along b": 0.46, "at 14° from a": 3.3, "at 14° from the normal to the ab plane": 5.2}, "hole_density_of_states_mass_mₑ": 2.7, "effective_density_of_valence_states_at_300_K_per_cm3": 1.1e+20, "valence_top_at": "near k = (0.46, 0.12, 0.02)", "distance_to_the_next_valence_band_eV": 0.16}, "ground_state": {"method": "r²SCAN+rVV10", "program": "dft", "energy_above_hull_meV_per_atom": 28, "magnetic_order": "none"}, "run_times": {"this_property": ["r²SCAN+rVV10 single point with band energies, 6 runs (10 atoms, 24 k-points): from 13 s (bands at 39 k-points) to 42 s (bands at 320 k-points) on 16 vCPUs, summing to 2.4 min.", "r²SCAN+rVV10 single point with band energies (10 atoms, 24 k-points, bands at 2 k-points): 19 s on 4 vCPUs (Intel Xeon).", "BoltzTraP2, band interpolation and Boltzmann transport (10 atoms, 5 bands, 702 irreducible k-points): 21 s on 4 vCPUs (AMD EPYC).", "Together these used 40 vCPU-minutes."]}}